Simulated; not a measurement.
{"formula": "K2Pt(H2O2)(CN)4", "space_group": "C2/c", "property": "electric field gradients and quadrupole couplings", "method": {"name": "r²SCAN", "program": "dft", "known_error": "In our tests on 74 crystals, 83 quadrupole couplings of various elements lay typically 10% from the measured ones, and within 25% four times in five, though small ones can be far off."}, "notes": ["The gradients are for atoms at rest. Vzz is the tensor's principal value of largest size. A coupling is the size of eQVzz/h, for the isotope's tabulated quadrupole moment Q (Stone, IAEA, INDC(NDS)-0833, 2021). A site's number counts its element's sites in the structure's order.", "Spin–orbit coupling is left out, which can move the gradients at and beside Pt. In our tests it moved some heavy elements' by next to nothing, and Bi's in Bi₂Se₃ by over half.", "Our tests had no ²H, and no ¹⁴N in a molecule. Where water or a CH₃, NH₃ or NH₄ group turns, a measured coupling is an average, and can be far smaller.", "The remaining notes are on the crystal's structure and ground state.", "In our tests on compounds of Rh, Ir, Pd, Pt or Au with oxygen or a halogen, the gap in r²SCAN was typically 30 to 50% narrower than HSE06's, which may itself be too wide.", "With spin–orbit coupling a gap in r²SCAN is usually too narrow, so it needn't be nearer the real one than the gap without."], "structure": {"cell": {"a": 13.403, "b": 11.192, "c": 6.532, "beta": 105.38}, "sites": [["K", "8f", 0.1666, 0.358, 0.1994], ["Pt", "4a", 0, 0, 0], ["C", "8f", 0.0537, 0.1651, 0.5182], ["C", "8f", 0.1429, 0.0634, 0.0742], ["O", "8f", 0.0558, 0.4442, 0.7903], ["N", "8f", 0.0839, 0.2629, 0.5251], ["N", "8f", 0.2267, 0.1014, 0.1172], ["H", "8f", 0.0757, 0.3838, 0.6977]], "relaxed_in": "r²SCAN", "starting_structure": "a calculated one from the Open Quantum Materials Database"}, "values": {"sites": {"K": {"Vzz_1e21_V_per_m2": 1.9, "asymmetry": 0.76, "isotope": "39K", "quadrupole_coupling_size_MHz": 2.77, "highest_NQR_line_MHz": 1.51}, "Pt": {"Vzz_1e21_V_per_m2": null}, "C1": {"Vzz_1e21_V_per_m2": -5.63, "asymmetry": 0.06}, "C2": {"Vzz_1e21_V_per_m2": -5.53, "asymmetry": 0.05}, "O": {"Vzz_1e21_V_per_m2": 27.9, "asymmetry": 0.74, "isotope": "17O", "quadrupole_coupling_size_MHz": 17.3, "highest_NQR_line_MHz": 4.77}, "N1": {"Vzz_1e21_V_per_m2": -7.01, "asymmetry": 0.03, "Vzz_axis": "towards a neighbouring C", "isotope": "14N", "quadrupole_coupling_size_MHz": 3.47, "highest_NQR_line_MHz": 2.63}, "N2": {"Vzz_1e21_V_per_m2": -7.62, "asymmetry": 0.02, "Vzz_axis": "towards a neighbouring C", "isotope": "14N", "quadrupole_coupling_size_MHz": 3.77, "highest_NQR_line_MHz": 2.84}, "H": {"Vzz_1e21_V_per_m2": 3.06, "asymmetry": 0.23, "isotope": "2H", "quadrupole_coupling_size_MHz": 0.211, "highest_NQR_line_MHz": 0.171}}}, "ground_state": {"method": "r²SCAN", "program": "dft", "energy_above_hull_meV_per_atom": 330, "magnetic_order": "none"}, "notes_on_the_results": {"notes": ["In 10²¹ V/m², Vzz comes out as +51.8 (asymmetry 0.02) at Pt. That isn't given as a value, since it's what is left of large parts that cancel, on which our codes have disagreed.", "By Löwdin's projections, N1's p orbital along the axis of Vzz holds 1.47 electrons, and the two across it 1.20 each on average; N2's p orbital along the axis of Vzz holds 1.49 electrons, and the two across it 1.19 each on average. These counts move charge from anions to cations, so they compare only between sites with like neighbours, and to about 0.03 electron. In our tests such counts followed large changes of a gradient, but not always those of about 10%."]}, "run_times": {"this_property": ["r²SCAN single point with electric field gradients (30 atoms, 90 k-points): 10 s on 16 vCPUs (AMD EPYC).", "r²SCAN single point (30 atoms, 90 k-points): 17 s on 16 vCPUs (AMD EPYC).", "Together these used 7.2 vCPU-minutes."]}}